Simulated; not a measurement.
{"formula": "Ca6PdZn2", "space_group": "Immm", "property": "electric field gradients and quadrupole couplings", "method": {"name": "r²SCAN", "program": "our DFT code", "known_error": "These runs use our DFT code's usual PAW data, as the ground state did."}, "notes": ["The gradients are for atoms at rest. Vzz is the tensor's principal value of largest size. A coupling is the size of eQVzz/h, for the isotope's tabulated quadrupole moment Q (Stone, IAEA, INDC(NDS)-0833, 2021). A site's number counts its element's sites in the structure's order.", "The gradients are those of the magnetic state, whose order, uneven filling of the orbitals or slight distortion can give a site a gradient or an asymmetry that the structure's symmetry forbids. Where it makes a site's atoms differ, the largest is given. An NQR line leaves out the hyperfine field of that order, which would split it."], "caution": "Some of these results are doubtful; see the notes after them.", "structure": {"cell": {"a": 10.151, "b": 10.166, "c": 10.413}, "sites": [["Ca", "8l", 0, 0.1815, 0.2681], ["Ca", "8m", 0.3114, 0, 0.3366], ["Ca", "8n", 0.2574, 0.1682, 0], ["Pd", "2a", 0, 0, 0], ["Pd", "2c", 0.5, 0.5, 0], ["Zn", "4g", 0, 0.3154, 0], ["Zn", "4j", 0.5, 0, 0.1157]], "relaxed_in": "r²SCAN", "starting_structure": "a calculated one from the Alexandria database"}, "values": {"sites": {"Ca1": {"Vzz_1e21_V_per_m2": 2.02, "asymmetry": 0.65, "isotope": "43Ca", "quadrupole_coupling_size_MHz": 1.99, "highest_NQR_line_MHz": 0.407}, "Ca2": {"Vzz_1e21_V_per_m2": 1.0, "asymmetry": 0.83, "isotope": "43Ca", "quadrupole_coupling_size_MHz": 0.99, "highest_NQR_line_MHz": 0.197}, "Ca3": {"Vzz_1e21_V_per_m2": -2.65, "asymmetry": 0.1, "isotope": "43Ca", "quadrupole_coupling_size_MHz": 2.62, "highest_NQR_line_MHz": 0.561}, "Pd1": {"Vzz_1e21_V_per_m2": 6.52, "asymmetry": 0.12, "isotope": "105Pd", "quadrupole_coupling_size_MHz": 104, "highest_NQR_line_MHz": 31.1}, "Pd2": {"Vzz_1e21_V_per_m2": -9.28, "asymmetry": 0.78, "isotope": "105Pd", "quadrupole_coupling_size_MHz": 148, "highest_NQR_line_MHz": 40.6}, "Zn1": {"Vzz_1e21_V_per_m2": -1.21, "asymmetry": 0.67, "Vzz_axis": "along a", "isotope": "67Zn", "quadrupole_coupling_size_MHz": 3.56, "highest_NQR_line_MHz": 0.995}, "Zn2": {"Vzz_1e21_V_per_m2": -0.68, "asymmetry": 0.28, "Vzz_axis": "along a", "isotope": "67Zn", "quadrupole_coupling_size_MHz": 2.02, "highest_NQR_line_MHz": 0.595}}}, "ground_state": {"method": "r²SCAN", "program": "our DFT code", "energy_above_hull_meV_per_atom": 83, "magnetic_order": "ferromagnetic", "kind_of_order_is_decided_in_this_method": false}, "notes_on_the_results": {"notes": ["The gradient at Pd1 and Pd2 is what is left of large parts that cancel. In our repeats of gradients over 0.3 × 10²¹ V/m² that passed our other checks, our DFT code's and VASP's sizes differed by over a quarter at 3 of 36 sites of Pd.", "At Ca1, Ca2, Ca3, Pd1 and Pd2, a coarser mesh of k-points may change the gradient by up to a quarter, or by 0.04 × 10²¹ V/m² where it is small.", "Where the asymmetry is near 1, Vzz's sign and axis say little.", "The remaining notes are on the crystal's structure and ground state.", "The magnetic order is undecided, since no order with opposed spins was tried. DFT often gives a metal weak moments that the real one lacks, so this one's may not be real."]}, "run_times": {"this_property": ["Our DFT code, r²SCAN single point with electric field gradients (18 atoms, 7×7×7 k-mesh, spin-polarised): 3.5 min on 16 vCPUs (Intel Xeon).", "Our DFT code, r²SCAN single point with electric field gradients on a coarser k-mesh as a check (18 atoms, 192 k-points, spin-polarised): 3.6 min on 16 vCPUs (Intel Xeon).", "Together these used 1.9 vCPU-hours."]}}